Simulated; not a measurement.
{"formula": "Ba4PdSBr2", "space_group": "P2/m", "property": "magnetic ground state among collinear orders", "method": {"name": "r²SCAN+rVV10", "program": "dft", "known_error": "On metals with no moment on V to Ni or in an f shell in our tests, it told rightly whether a magnet has a net moment or is an antiferromagnet in 4 of 7, gave moments to 7 of 18 that have no magnetic order, and made weak magnets' moments several times too large. Its competing phases and elements may have used any of our builds. Put on one zero, their energies agreed within 0.13 meV per atom in nine of ten, but about one magnetic run in fifty ended in another state."}, "notes": ["The moments are spins alone, and a site's is that within a sphere whose radius is about 0.4 of its atom's shortest bond.", "A label such as Ba1 counts that element's sites, in the structure's order.", "The polarisation is averaged over about 0.1 eV."], "caution": "Some of these results are doubtful; see the notes after them.", "structure": {"cell": {"a": 8.09, "b": 4.482, "c": 8.278, "beta": 108.47}, "sites": [["Ba", "2m", 0.2616, 0, 0.7771], ["Ba", "2n", 0.232, 0.5, 0.2143], ["Pd", "1a", 0, 0, 0], ["S", "1e", 0.5, 0.5, 0], ["Br", "1f", 0, 0.5, 0.5], ["Br", "1g", 0.5, 0, 0.5]], "relaxed_in": "r²SCAN+rVV10", "starting_structure": "a calculated one from the Alexandria database"}, "values": {"magnetic_order": "ferromagnetic", "kind_of_order_is_decided_in_this_method": false, "net_moment_μB_per_formula_unit": 1.57, "magnetisation_T": 0.064, "site_moments_μB": {"Ba1": 0.06, "Ba2": 0.09}, "spin_polarisation_at_fermi_level_percent": 41, "list_of_orders": [{"order": "parallel spins", "energy_meV_per_magnetic_atom": 0}, {"order": "no moments", "energy_meV_per_magnetic_atom": 17.0}]}, "ground_state": {"method": "r²SCAN+rVV10", "program": "dft", "energy_above_hull_meV_per_atom": 38}, "notes_on_the_results": {"notes": ["By their coarse meshes of k-points, the list's energies can be several meV off.", "The magnetic order is undecided, since the lowest states are too close to rank with confidence. One of them has no moments, and the values are for another. DFT often gives a metal weak moments that the real one lacks, so this one's may not be real.", "This is the lowest state found from seven collinear starts. The list's distances and energies, per Ba, are from rougher runs with fewer k-points, on the structure relaxed from parallel spins. With the two compared states relaxed and with the full k-points, the best other state lies 0.6 meV per Ba higher. Most of the moment lies outside the spheres of the atoms that count as magnetic, so these energies aren't couplings between those atoms' spins.", "It isn't a half-metal: the minority spin has a gap of 1.14 eV, but the Fermi level lies 0.29 eV above it."]}}